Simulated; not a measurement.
{"film": "amorphous In–Ga–Zn oxide (In:Ga:Zn = 1:3:2)", "defect": "none", "method": "Plane-wave PAW DFT in VASP 6.6.1, with the potentials In_d, Ga_d_GW, Zn, O and H, at 450 eV, in a periodic amorphous cell of about 72 metal atoms, made self-consistent at the one k-point (¼, ¼, ¼). Each run begins with a rough one in PBEsol, which in a charged cell gives a BRMIX warning, as it starts from neutral atoms. Every run is a single point at a structure that r²SCAN relaxed in our DFT code, in a cell that a learned potential had quenched. r²SCAN and LAK are meta-GGAs, and HSE06 is a screened hybrid. A shift is a core electron's binding energy, as XPS sees it, less its element's mean in the perfect cell. An initial-state shift has no hole, and is that of the depth of r²SCAN's 1s level, for the metals too. A shift with the hole comes from the cost in total energy of taking an electron from one atom's O 1s, In 3d, Ga 2p or Zn 2p shell and out of the cell, while the valence electrons relax, without spin, and the atoms and the other core electrons are held. That cost less the 1s level's depth is set against its mean over eight O, or two atoms of that metal, drawn at random from the perfect cell, and the difference is added to the initial-state shift. So a cell's drawn atoms of one element have the same mean shift in every method, and the methods' agreement on the metals is partly by construction. The crystals were relaxed in r²SCAN in VASP, and then run likewise. In, Ga and Zn count as bonded to O within 2.65, 2.35 and 2.5 Å, and to H within 2.45, 2.2 and 2.25, and H to O within 1.3.", "film's_making": "The film is modelled by 8 cubic, periodic and stoichiometric cells of 168 atoms, with no surface and no hydrogen of their own. A learned potential cooled each from a melt, at 10 K/ps from 1,900 to 700 K, at no pressure. r²SCAN relaxed the cells to zero pressure, though a cube keeps a shear stress of about 1 GPa, and aged them: it put a vacancy (neutral, and +2) or a proton at each O, or a hydride beside each metal atom, relaxed, undid that and relaxed again, and kept any form that was over 0.04 eV lower with no O–O or metal–metal bond. A wider search can still find lower ones. A sputtered or ALD film isn't made so, and its structure may differ.", "known_errors": "An initial-state shift can have the wrong sign beside a defect: in our first 450 or so defects, r²SCAN's hole added 0.4 to 1.0 eV at a hydroxyl, and took 0.3 to 1.0 eV from a metal with trapped electrons, 0.2 ± 0.1 from a hydride's metal and 0.1 ± 0.2 from an O beside a vacancy. Beside a charged defect that was alone, with no free carriers, the shifts would be roughly 0.2 eV higher for each positive charge and lower for each negative one, which can be 100% of them, and that isn't added. The few drawn atoms leave the zero of the shifts with a hole unsure by about 0.04 eV, or 8% of a shift of 0.5 eV. In five defects' cells, a cutoff of 600 eV or four k-points moved r²SCAN's shifts by at most 0.01 eV, or 2% of their mean size. Between gases, such shifts were within about 5% of those of PySCF with all electrons, though each metal had only two or three gases. No larger cell was tried, and no second code has repeated a film.", "lab_check": "Against hydroxyls' measured O 1s shifts in eight crystalline hydroxides and oxyhydroxides, r²SCAN's were 14% (0.16 eV) off on average, mostly too small, which passes our bar of 25%. LAK's and HSE06's were 12% off. In amorphous InGaZnO₄, ZnGa₂O₄ and ZnAl₂O₄, seven separations of O 1s from a metal's line, less the same in that metal's own oxide, were 92% (0.23 eV) off in r²SCAN, which misses that bar, though the sources themselves scatter by 0.1 to 0.3 eV. The shifts of metal–metal bonds in GaSe and InSe had the right sign and were 33% too small, but are too few for a test. No shift at a vacancy or a hydride was checked.", "series": "XPS shifts: perfect cells of amorphous In–Ga–Zn oxide (In:Ga:Zn = 1:3:2)", "cell": {"name": "cell 8", "atoms": "In12 Ga36 Zn24 O96", "side_Å": 12.84, "film's_density_g/cm³": 5.48}, "atoms": [{"line": "In 3d of atom 5", "neighbours": "O at 2.07, 2.22, 2.24, 2.25, 2.26 and 2.32 Å; nearest metal Ga at 3.10 Å", "initial-state_shift_in_r²SCAN_eV": 0.24, "shift_with_the_hole_eV": {"r²SCAN": 0.18, "LAK": 0.21, "HSE06": 0.17}}, {"line": "In 3d of atom 7", "neighbours": "O at 2.05, 2.09, 2.13, 2.15 and 2.15 Å; nearest metal Ga at 2.92 Å", "initial-state_shift_in_r²SCAN_eV": 0.11, "shift_with_the_hole_eV": {"r²SCAN": 0.17, "LAK": 0.14, "HSE06": 0.18}}, {"line": "Ga 2p of atom 38", "neighbours": "O at 1.85, 1.86, 1.88, 1.89 and 2.33 Å; nearest metal Ga at 2.89 Å", "initial-state_shift_in_r²SCAN_eV": -0.06, "shift_with_the_hole_eV": {"r²SCAN": -0.07, "LAK": -0.06, "HSE06": -0.07}}, {"line": "Ga 2p of atom 43", "neighbours": "O at 1.82, 1.84, 1.84 and 1.86 Å; nearest metal Ga at 2.94 Å", "initial-state_shift_in_r²SCAN_eV": -0.29, "shift_with_the_hole_eV": {"r²SCAN": -0.28, "LAK": -0.29, "HSE06": -0.28}}, {"line": "Zn 2p of atom 48", "neighbours": "O at 1.94, 1.94, 1.99 and 2.15 Å; nearest metal Ga at 2.98 Å", "initial-state_shift_in_r²SCAN_eV": 0.14, "shift_with_the_hole_eV": {"r²SCAN": 0.1, "LAK": 0.08, "HSE06": 0.08}}, {"line": "Zn 2p of atom 50", "neighbours": "O at 1.98, 1.99, 2.01 and 2.18 Å; nearest metal Ga at 2.88 Å", "initial-state_shift_in_r²SCAN_eV": 0.26, "shift_with_the_hole_eV": {"r²SCAN": 0.3, "LAK": 0.32, "HSE06": 0.32}}, {"line": "O 1s of atom 99", "neighbours_(and_how_many_O_each_metal_has)": "Zn at 1.94 Å (4 O), Zn at 2.01 Å (4 O), Zn at 2.06 Å (4 O), In at 2.17 Å (6 O)", "initial-state_shift_in_r²SCAN_eV": -0.13, "shift_with_the_hole_eV": {"r²SCAN": -0.42, "LAK": -0.45, "HSE06": -0.44}}, {"line": "O 1s of atom 108", "neighbours_(and_how_many_O_each_metal_has)": "Ga at 1.89 Å (5 O), Zn at 1.99 Å (4 O), Zn at 1.99 Å (4 O), Zn at 2.00 Å (4 O)", "initial-state_shift_in_r²SCAN_eV": -0.17, "shift_with_the_hole_eV": {"r²SCAN": -0.21, "LAK": -0.24, "HSE06": -0.24}}, {"line": "O 1s of atom 119", "neighbours_(and_how_many_O_each_metal_has)": "Ga at 1.80 Å (4 O), Zn at 1.94 Å (4 O), Zn at 1.98 Å (4 O)", "initial-state_shift_in_r²SCAN_eV": -0.26, "shift_with_the_hole_eV": {"r²SCAN": -0.26, "LAK": -0.27, "HSE06": -0.29}}, {"line": "O 1s of atom 134", "neighbours_(and_how_many_O_each_metal_has)": "Ga at 1.83 Å (4 O), Ga at 1.83 Å (4 O), Zn at 1.92 Å (4 O)", "initial-state_shift_in_r²SCAN_eV": -0.03, "shift_with_the_hole_eV": {"r²SCAN": 0.17, "LAK": 0.18, "HSE06": 0.17}}, {"line": "O 1s of atom 151", "neighbours_(and_how_many_O_each_metal_has)": "Ga at 1.85 Å (4 O), Zn at 1.88 Å (4 O), Ga at 1.92 Å (4 O)", "initial-state_shift_in_r²SCAN_eV": 0.2, "shift_with_the_hole_eV": {"r²SCAN": 0.34, "LAK": 0.36, "HSE06": 0.35}}, {"line": "O 1s of atom 153", "neighbours_(and_how_many_O_each_metal_has)": "Ga at 1.86 Å (4 O), Zn at 2.03 Å (4 O), Zn at 2.11 Å (4 O), In at 2.27 Å (6 O)", "initial-state_shift_in_r²SCAN_eV": 0.34, "shift_with_the_hole_eV": {"r²SCAN": 0.15, "LAK": 0.15, "HSE06": 0.16}}, {"line": "O 1s of atom 154", "neighbours_(and_how_many_O_each_metal_has)": "Ga at 1.78 Å (4 O), In at 2.04 Å (5 O), In at 2.13 Å (5 O)", "initial-state_shift_in_r²SCAN_eV": -0.54, "shift_with_the_hole_eV": {"r²SCAN": -0.46, "LAK": -0.45, "HSE06": -0.44}}, {"line": "O 1s of atom 158", "neighbours_(and_how_many_O_each_metal_has)": "Ga at 1.83 Å (4 O), Ga at 1.86 Å (4 O), Zn at 1.99 Å (4 O)", "initial-state_shift_in_r²SCAN_eV": 0.07, "shift_with_the_hole_eV": {"r²SCAN": 0.18, "LAK": 0.2, "HSE06": 0.2}}], "initial-state_shifts_of_all_its_atoms_in_r²SCAN_eV": {"In": {"atoms": 12, "standard_deviation": 0.22, "least": -0.3, "most": 0.46, "mean_by_neighbours,_where_three_or_more_have_them": {"the 4 with 5 O": -0.1, "the 8 with 6 O": 0.05}}, "Ga": {"atoms": 36, "standard_deviation": 0.22, "least": -0.32, "most": 0.61, "mean_by_neighbours,_where_three_or_more_have_them": {"the 29 with 4 O": 0.02, "the 7 with 5 O": -0.07}}, "Zn": {"atoms": 24, "standard_deviation": 0.35, "least": -0.51, "most": 0.77, "mean_by_neighbours,_where_three_or_more_have_them": {"the 19 with 4 O": -0.05, "the 3 with 5 O": -0.14}}, "O": {"atoms": 96, "standard_deviation": 0.35, "least": -0.99, "most": 1.01, "mean_by_neighbours,_where_three_or_more_have_them": {"the 23 with Ga2Zn": 0.1, "the 5 with Ga3": 0.41, "the 4 with GaZn2": -0.22, "the 4 with GaZn3": 0.08, "the 7 with In2Ga": -0.11, "the 3 with In2GaZn": -0.07, "the 14 with InGa2": 0.05, "the 6 with InGa2Zn": 0.02, "the 9 with InGaZn": -0.33, "the 9 with InGaZn2": 0.18, "the 4 with InZn2": -0.58}}}, "mean_binding_energy_of_O_1s_less_a_metal_line's,_less_the_same_in_its_crystalline_oxide_eV": {"In 3d, against In₂O₃": {"r²SCAN": 0.35, "LAK": 0.34, "HSE06": 0.28}, "Ga 2p, against β-Ga₂O₃": {"r²SCAN": -0.09, "LAK": -0.09, "HSE06": -0.09}, "Zn 2p, against ZnO": {"r²SCAN": -0.23, "LAK": -0.25, "HSE06": -0.23}}, "mean_seconds_for_one_hole_on_16_vCPUs,_with_the_last_two_starting_from_r²SCAN's_orbitals": {"the start in PBEsol": 262, "r²SCAN": 433, "LAK": 445, "HSE06": 2691}, "run_times": ["r²SCAN ground state, with core levels and field gradients, in VASP (168 atoms): 898 s on 16 vCPUs (Intel Xeon).", "single points with a core hole in r²SCAN, then LAK, then HSE06, in VASP, 14 runs (168 atoms): 2,733 to 5,420 s each on 16 vCPUs (AMD EPYC, Intel Xeon).", "LAK ground state, with core levels and field gradients, in VASP (168 atoms): 727 s on 16 vCPUs (Intel Xeon).", "HSE06 ground state, with core levels and field gradients, in VASP (168 atoms): 3,066 s on 16 vCPUs (AMD EPYC)."]}